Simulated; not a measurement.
{"molecule": "AsMe2(NCO)", "what": "The cross section and rate for the ionisation of (isocyanato)dimethylarsine by electrons, with its polarisability, in the gas", "formula": "C3H6AsNO", "ligands": {"Me": "methyl", "NCO": "isocyanato"}, "about": "Each species is calculated as one molecule in vacuum, in its lowest form found. Molecules are chosen to fill series, and some have never been made.", "series": ["The ions of MMe2(NCO), in the gas", "The ions of As(NCO)X2, in the gas", "The ions of AsMe2X, in the gas", "The ions of AsMe₃₋ₙ(NCO)ₙ, in the gas"], "method": {"structure": "The lowest form found of the neutral, a singlet, from starts that the learned potential OrbMol-v2 proposed. It was relaxed in ωB97X-D3(BJ), in PySCF.", "cross_section": "The binary-encounter-Bethe (BEB) model of Kim and Rudd (Phys. Rev. A 50, 3954), a formula with no fitted constant, on the binding and kinetic energies of Hartree–Fock orbitals from PySCF 2.15.1. Those are in def2-TZVP. The level with the largest share (96%) of the orbital that ωB97X-D3(BJ)'s ion lacks is moved to ωB97M-V's vertical ionisation energy, as is any that lies above that, and the others keep Hartree–Fock's energies, which are often too deep. The rates depend strongly on those levels, so they're rougher than the peak. It's the total over all the ions that a collision gives, but leaves out excitation followed by autoionisation. Orbitals of like energies are listed together. Atoms beyond Ne have that basis uncontracted, and SBKJC core potentials, after Huo and Kim (Chem. Phys. Lett. 319, 576). Ionisation from those cores is left out.", "on_G₀W₀'s_levels": "The same sum, on ωB97X-D3(BJ)'s orbitals in that basis, with their binding energies from PySCF's G₀W₀ (density-fitted, by analytic continuation), and with no level moved. Each estimates a band of the photoelectron spectrum, without spin–orbit coupling, though beyond about 20 eV a real band often breaks up into satellites. Levels that DFT puts deeper than 40 eV only keep DFT's energies, and are marked so. A level's make-up is Löwdin's, in the free atoms' orbitals.", "dipole_and_polarisability": "ωB97M-V without its VV10 term, in PySCF, with all electrons in x2c-TZVPPall and diffuse functions. The polarisability is the electronic part alone, from the dipole in small static fields."}, "checks_against_measurements": ["On 13 measured peak cross sections of main-group molecules (etchants, CO2 and halides of Si, Ga, Ge and Sn), BEB on Hartree–Fock's levels is off by a mean of 1.54 Å² (20.6%), and it misses the limits that were set beforehand (20% in values, 50% in their differences, and 85% of those with the right sign). Its mean signed error is -9.8%, and its largest is 3.71 Å². Its differences between related molecules are 38% off, and 10 of the 11 that are clearly not zero have the right sign. On those 13, BEB on G₀W₀'s levels is off by 22.7%, and misses the limits too. On 7 more (alcohols, oxides of nitrogen and C2H2), which are too few to judge, the two are off by 12.5% and 20.6%, or 16.1% and 19.5% with a rough value for SiMe4.", "The rates, and the cross sections away from the peak, aren't checked.", "On 240 measured photoelectron bands up to 20 eV, of 50 small closed-shell molecules with no metal (matched in order), G₀W₀ is off by a mean of 0.24 eV (1.6%) and at most 1.0 eV, which passes the limit of 3% that was set beforehand. On 58 measured first bands of closed shells, many with heavy atoms, G₀W₀ is off by a mean of 0.15 eV (1.3%) and at most 0.5 eV, which passes the limit of 3% that was set beforehand. Radicals' aren't checked.", "On 16 measured polarisabilities (of hydrides, halides, three metallocenes and OsO4), ωB97M-V is off by a mean of 0.31 Å³ (3.6%), which passes the limit of 6% that was set beforehand, as do its trends. It had no case like this one, so this counts as unchecked."], "vertical_ionisation_energy_eV": {"ωB97M-V": 9.15, "PBE0-D3(BJ)": 9.01, "r²SCAN-D4": 8.92, "B2GP-PLYP-D3(BJ)": 9.12, "CCSD(T)": 9.24}, "Hartree–Fock_orbitals_[binding_eV,kinetic_eV,electrons]": [[9.6, 25.7, 2, "moved to the ionisation energy"], [11.3, 43.7, 2], [12.8, 44.1, 2], [13.1, 33.6, 2], [15.3, 33.5, 2], [15.5, 26.9, 4], [16.2, 25.5, 2], [17.1, 33.1, 2], [17.3, 43.8, 4], [19.5, 67.4, 2], [22.0, 34.2, 2], [25.7, 33.6, 2], [27.4, 27.7, 2], [33.7, 57.3, 2], [39.5, 74.9, 2], [307.1, 435.9, 6], [423.7, 601.8, 2], [560.4, 794.4, 2]], "BEB_cross_section_Å²": {"10 eV": 0.159, "12 eV": 0.595, "15 eV": 1.6, "20 eV": 4.21, "30 eV": 8.48, "50 eV": 12.2, "70 eV": 13.1, "100 eV": 12.9, "200 eV": 10.4, "500 eV": 6.15, "1000 eV": 3.74}, "its_peak": {"eV": 78, "Å²": 13.2}, "BEB_rate_coefficient_for_Maxwellian_electrons_m³_per_s": {"kT = 2 eV": {"value": 3.2e-16, "with_the_methods'_highest_and_lowest_ionisation_energies": [3.1e-16, 3.6e-16]}, "kT = 3 eV": {"value": 2.4e-15, "with_the_methods'_highest_and_lowest_ionisation_energies": [2.4e-15, 2.6e-15]}, "kT = 5 eV": {"value": 1.6e-14, "with_the_methods'_highest_and_lowest_ionisation_energies": [1.6e-14, 1.6e-14]}, "kT = 10 eV": {"value": 8.5e-14, "with_the_methods'_highest_and_lowest_ionisation_energies": [8.4e-14, 8.7e-14]}}, "on_G₀W₀'s_levels": {"G₀W₀_levels_[binding_eV,kinetic_eV,electrons,make-up]": [[9.3, 29.6, 2, "45% As 4p"], [10.5, 49.2, 2, "44% N 2p, 29% O 2p"], [11.8, 44.9, 2, "37% N 2p, 31% O 2p"], [12.3, 32.3, 2, "45% C 2p, 21% As 4p"], [14.1, 36.2, 2, "41% C 2p, 25% H 1s"], [14.5, 27.6, 4, "58% C 2p, 35% H 1s"], [15.1, 26.6, 2, "58% C 2p, 31% H 1s"], [15.6, 43.4, 4, "38% C 2p, 35% O 2p"], [15.8, 33.1, 2, "36% C 2p"], [17.1, 67.8, 2, "60% O 2p, 20% O 2s"], [19.8, 32.5, 2, "26% N 2p, 22% As 4s"], [22.7, 34.4, 2, "52% C 2s, 38% H 1s"], [23.9, 27.5, 2, "40% C 2s, 25% H 1s"], [28.5, 58.1, 2, "45% N 2s, 26% C 2p"], [33.5, 76.1, 2, "55% O 2s"], [280.8, 435.4, 6, "99% C 1s", "DFT's"], [392.4, 601.3, 2, "100% N 1s", "DFT's"], [523.8, 793.7, 2, "100% O 1s", "DFT's"]], "BEB_cross_section_Å²": {"10 eV": 0.107, "12 eV": 0.589, "15 eV": 1.85, "20 eV": 5.07, "30 eV": 9.85, "50 eV": 13.8, "70 eV": 14.7, "100 eV": 14.4, "200 eV": 11.5, "500 eV": 6.77, "1000 eV": 4.11}, "its_peak": {"eV": 76, "Å²": 14.8}, "BEB_rate_coefficient_for_Maxwellian_electrons_m³_per_s": {"kT = 2 eV": 3.4e-16, "kT = 3 eV": 2.8e-15, "kT = 5 eV": 1.8e-14, "kT = 10 eV": 9.9e-14}, "agreement": "Its first level, at 9.34 eV, is 2% above ωB97M-V's vertical ionisation energy. Its peak is 12% above that on Hartree–Fock's levels, and its rate at kT = 3 eV is 14% above theirs."}, "in_ωB97M-V": {"dipole_moment_D": 3.53, "mean_polarisability_Å³": 11.9}, "atoms_in_ωB97X-D3(BJ)_Å": "As 0.000 0.000 0.000; C 1.666 -0.791 0.630; H 2.484 -0.486 -0.022; H 1.874 -0.476 1.653; H 1.571 -1.879 0.591; C -1.084 -0.475 1.549; H -0.574 -0.195 2.471; H -1.257 -1.554 1.535; H -2.046 0.035 1.491; O 0.216 3.905 -0.379; C 0.286 2.819 0.050; N 0.392 1.737 0.566", "run_times": ["ωB97X-D3(BJ) relaxations of a neutral species, with its vibrations, and its single points in four functionals and with spin–orbit coupling, and its ions at that structure, its Hartree–Fock orbitals and its dipole in small fields, in PySCF (12 atoms): 762 s on 8 vCPUs (AMD EPYC).", "ωB97X-D3(BJ) single points of a neutral and its cation, with the neutral's Hartree–Fock orbitals and G0W0 levels, in PySCF (12 atoms): 94 s on 4 vCPUs (AMD EPYC)."]}